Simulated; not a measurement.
{"molecule": "Cu(acac)", "what": "The cross section and rate for the ionisation of (acetylacetonato)copper by electrons, with its polarisability, in the gas", "formula": "C5H7CuO2", "ligands": {"acac": "acetylacetonato"}, "about": "Each species is calculated as one molecule in vacuum, in its lowest form found. Molecules are chosen to fill series, and some have never been made.", "series": ["The ions of M(acac), in the gas", "The ions of CuX, in the gas"], "method": {"structure": "The lowest form found of the neutral, a singlet, from starts that the learned potential OrbMol-v2 proposed. It was relaxed in ωB97X-D3(BJ), in PySCF.", "cross_section": "The binary-encounter-Bethe (BEB) model of Kim and Rudd (Phys. Rev. A 50, 3954), a formula with no fitted constant, on the binding and kinetic energies of Hartree–Fock orbitals from PySCF 2.15.1. Those are in def2-TZVP. The level with the largest share (95%) of the orbital that ωB97X-D3(BJ)'s ion lacks is moved to ωB97M-V's vertical ionisation energy, as is any that lies above that, and the others keep Hartree–Fock's energies, which are often too deep. The rates depend strongly on those levels, so they're rougher than the peak. It's the total over all the ions that a collision gives, but leaves out excitation followed by autoionisation. Orbitals of like energies are listed together. Atoms beyond Ne have that basis uncontracted, and SBKJC core potentials, after Huo and Kim (Chem. Phys. Lett. 319, 576). Ionisation from those cores is left out.", "on_G₀W₀'s_levels": "The same sum, on ωB97X-D3(BJ)'s orbitals in that basis, with their binding energies from PySCF's G₀W₀ (density-fitted, by analytic continuation), and with no level moved. Each estimates a band of the photoelectron spectrum, without spin–orbit coupling, though beyond about 20 eV a real band often breaks up into satellites. Levels that DFT puts deeper than 40 eV only keep DFT's energies, and are marked so. A level's make-up is Löwdin's, in the free atoms' orbitals.", "dipole_and_polarisability": "ωB97M-V without its VV10 term, in PySCF, with all electrons in x2c-TZVPPall and diffuse functions. The polarisability is the electronic part alone, from the dipole in small static fields."}, "checks_against_measurements": ["On 1 measured peak cross section of a transition metal's compound, BEB on Hartree–Fock's levels is off by 0.30 Å² (2.0%), but that is too few to judge. BEB on G₀W₀'s levels is off by 9.7%.", "The rates, and the cross sections away from the peak, aren't checked.", "On 23 measured first photoelectron bands of transition metals' compounds (mostly closed shells), G₀W₀ is off by a mean of 0.25 eV (2.6%) and at most 0.7 eV, which passes the limit of 5% that was set beforehand. Their deeper levels aren't checked.", "On 16 measured polarisabilities (of hydrides, halides, three metallocenes and OsO4), ωB97M-V is off by a mean of 0.31 Å³ (3.6%), which passes the limit of 6% that was set beforehand, as do its trends. It had no case like this one, so this counts as unchecked."], "doubts": ["Some of these results are doubtful; see the notes after them."], "vertical_ionisation_energy_eV": {"ωB97M-V": 8.13, "PBE0-D3(BJ)": 7.84, "r²SCAN-D4": 7.57, "B2GP-PLYP-D3(BJ)": 8.88}, "Hartree–Fock_orbitals_[binding_eV,kinetic_eV,electrons]": [[8.8, 38.5, 2], [10.2, 133.1, 2, "moved to the ionisation energy"], [11.7, 163.3, 2], [12.2, 185.0, 2], [12.6, 207.8, 4], [13.2, 152.8, 2], [13.2, 178.2, 2], [14.0, 114.0, 2], [14.1, 73.2, 2], [14.8, 48.4, 4], [15.1, 35.2, 2], [15.9, 34.5, 2], [16.2, 55.4, 2], [16.4, 33.2, 2], [17.7, 39.2, 2], [18.2, 56.4, 2], [19.5, 56.2, 2], [21.6, 46.3, 2], [25.6, 37.6, 2], [27.3, 40.0, 2], [28.6, 43.9, 2], [36.9, 69.9, 4], [91.4, 137.0, 6], [140.0, 72.0, 2], [306.4, 436.0, 10], [558.7, 794.4, 4]], "BEB_cross_section_Å²": {"10 eV": 0.331, "12 eV": 0.81, "15 eV": 1.8, "20 eV": 4.65, "30 eV": 9.48, "50 eV": 14.3, "70 eV": 16.0, "100 eV": 16.4, "200 eV": 14.3, "500 eV": 9.24, "1000 eV": 5.86}, "its_peak": {"eV": 94, "Å²": 16.4}, "BEB_rate_coefficient_for_Maxwellian_electrons_m³_per_s": {"kT = 2 eV": {"value": 4.4e-16, "with_the_methods'_highest_and_lowest_ionisation_energies": [3.7e-16, 5e-16]}, "kT = 3 eV": {"value": 3e-15, "with_the_methods'_highest_and_lowest_ionisation_energies": [2.7e-15, 3.2e-15]}, "kT = 5 eV": {"value": 1.8e-14, "with_the_methods'_highest_and_lowest_ionisation_energies": [1.7e-14, 1.9e-14]}, "kT = 10 eV": {"value": 9.7e-14, "with_the_methods'_highest_and_lowest_ionisation_energies": [9.4e-14, 9.9e-14]}}, "on_G₀W₀'s_levels": {"G₀W₀_levels_[binding_eV,kinetic_eV,electrons,make-up]": [[8.1, 181.9, 2, "54% Cu 3d, 36% O 2p"], [8.5, 50.2, 2, "58% C 2p, 36% O 2p"], [9.2, 226.4, 2, "84% Cu 3d"], [9.4, 240.8, 2, "89% Cu 3d"], [9.7, 243.0, 4, "92% Cu 3d"], [10.9, 126.8, 2, "38% Cu 3d, 31% C 2p"], [11.1, 82.9, 2, "59% O 2p"], [12.5, 62.9, 2, "51% O 2p, 26% C 2p"], [12.9, 43.8, 2, "42% C 2p, 32% O 2p"], [13.7, 38.6, 2, "54% C 2p, 32% H 1s"], [13.7, 46.1, 2, "48% C 2p, 22% H 1s"], [14.2, 32.9, 2, "53% C 2p, 33% H 1s"], [14.5, 50.9, 2, "44% O 2p, 43% C 2p"], [15.0, 31.9, 4, "59% C 2p"], [16.0, 37.0, 2, "57% C 2p"], [16.3, 52.5, 2, "42% O 2p, 38% C 2p"], [17.4, 55.3, 2, "41% O 2p"], [19.2, 46.6, 2, "42% C 2p, 27% C 2s"], [22.4, 38.5, 2, "44% C 2s, 30% C 2p"], [23.8, 41.0, 2, "48% C 2s, 22% C 2p"], [24.5, 44.8, 2, "54% C 2s, 22% C 2p"], [31.3, 70.6, 4, "57% O 2s"], [78.2, 136.8, 6, "100% Cu 3p", "DFT's"], [122.0, 71.8, 2, "100% Cu 3s", "DFT's"], [280.3, 435.5, 10, "99% C 1s", "DFT's"], [522.7, 793.8, 4, "100% O 1s", "DFT's"]], "BEB_cross_section_Å²": {"10 eV": 0.378, "12 eV": 1.12, "15 eV": 2.75, "20 eV": 6.64, "30 eV": 12.5, "50 eV": 17.9, "70 eV": 19.5, "100 eV": 19.7, "200 eV": 16.9, "500 eV": 10.8, "1000 eV": 6.82}, "its_peak": {"eV": 88, "Å²": 19.8}, "BEB_rate_coefficient_for_Maxwellian_electrons_m³_per_s": {"kT = 2 eV": 6e-16, "kT = 3 eV": 4.2e-15, "kT = 5 eV": 2.5e-14, "kT = 10 eV": 1.3e-13}, "agreement": "Its first level, at 8.15 eV, is within 1% of ωB97M-V's vertical ionisation energy. Its peak is 21% above that on Hartree–Fock's levels, and its rate at kT = 3 eV is 41% above theirs."}, "in_ωB97M-V": {"dipole_moment_D": 0.63, "mean_polarisability_Å³": 13.8}, "atoms_in_ωB97X-D3(BJ)_Å": "Cu 0.000 0.000 0.000; C -3.612 -0.285 1.886; C -2.442 0.132 1.020; O -1.417 -0.622 1.126; C -2.596 1.283 0.207; C -1.698 1.913 -0.691; C -2.176 3.152 -1.418; O -0.503 1.566 -0.978; H -4.484 0.373 1.775; H -3.290 -0.291 2.939; H -3.895 -1.317 1.627; H -3.570 1.766 0.287; H -1.496 3.985 -1.184; H -3.204 3.434 -1.155; H -2.111 2.975 -2.503", "notes_on_the_results": {"doubts": ["The double hybrid lies 0.75 eV outside the other functionals' range for the vertical ionisation energy. Either side may be wrong, as where one determinant describes a species badly."]}, "run_times": ["ωB97X-D3(BJ) relaxations of a neutral species, with its vibrations, and its single points in four functionals and with spin–orbit coupling, and its ions at that structure, its Hartree–Fock orbitals and its dipole in small fields, in PySCF (15 atoms): 777 s on 8 vCPUs (Intel Xeon).", "ωB97X-D3(BJ) single points of a neutral and its cation, with the neutral's Hartree–Fock orbitals and G0W0 levels, in PySCF (15 atoms): 137 s on 8 vCPUs (AMD EPYC)."]}